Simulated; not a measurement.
{"series": "Exchange of F in NiF2 with a co-reactant, in the gas", "what_changes": "the co-reactant", "about": "These values are gathered from the members' own records, and the series may have further members that aren't given here. A pair of members is compared in the methods that have both. The methods disagree on it if two put it in opposite orders, each by more than any stated margin, and it's otherwise too close to tell if one is within that margin. Signs are counted likewise. A percentage is null where the mean size is within the margin. Agreement between methods doesn't show that they're right.", "quantities": [{"quantity": "the reaction's enthalpy at 298 K, in kJ/mol", "methods_and_checks": ["Single points, in Gaussian bases, on PBE0-D3(BJ) structures, with shared vibrational and spin–orbit terms. CCSD(T) is in a triple-zeta basis, with MP2's correction to quadruple zeta. A member may never have been made. The check that follows covers only the members that are marked as within it. On 30 measured exchange enthalpies (nearly all the mean, per ligand, of replacing all of a centre's halides, methyls or hydrides with HF or water), ωB97M-V is off by a mean of 5 kJ/mol (11%), and passes the marks that were set beforehand."], "members": [{"member": "H2, which leaves H on the centre and gives H–F", "note": "The DFT code warned of NiF2 in CCSD(T) (reference not lowest), so that method's value is less sure. CCSD(T) is unsure for NiHF, whose T1 diagnostic is 0.049. Its own record has more doubts.", "ωB97M-V": 84.7, "PBE0-D3(BJ)": 82.1, "r²SCAN-D4": 100.9, "ωB97M(2)": 92.1, "CCSD(T)": 93.4}, {"member": "SiH4, which leaves H on the centre and gives SiH3–F", "note": "The DFT code warned of NiF2 in CCSD(T) (reference not lowest), so that method's value is less sure. CCSD(T) is unsure for NiHF, whose T1 diagnostic is 0.049. Its own record has more doubts.", "ωB97M-V": -25.5, "PBE0-D3(BJ)": -18.0, "r²SCAN-D4": -13.3, "ωB97M(2)": -17.3, "CCSD(T)": -18.2}, {"member": "NH3, which leaves NH2 on the centre and gives H–F", "note": "The DFT code warned of NiF2 in CCSD(T) (reference not lowest), so that method's value is less sure. CCSD(T) is unsure for NiF(NH2), whose T1 diagnostic is 0.040.", "ωB97M-V": 36.6, "PBE0-D3(BJ)": 29.5, "r²SCAN-D4": 33.5, "ωB97M(2)": 29.2, "CCSD(T)": 35.4}], "agreement": {"margin": 4.0, "all methods": {"on_each_member's_sign": {"agree": 3, "disagree": 0}, "on_each_pair's_order": {"agree": 3, "disagree": 0}}, "PBE0-D3(BJ) against ωB97M-V": {"on_each_member's_sign": {"agree": 3, "disagree": 0}, "on_each_pair's_order": {"agree": 3, "disagree": 0}, "mean_difference": -0.733, "mean_absolute_difference_as_percent_of_the_mean_size": 11.7, "mean_absolute_difference_in_changes_between_members_as_percent_of_their_mean_size": 13.2}, "r²SCAN-D4 against ωB97M-V": {"on_each_member's_sign": {"agree": 3, "disagree": 0}, "on_each_pair's_order": {"agree": 3, "disagree": 0}, "mean_difference": 8.43, "mean_absolute_difference_as_percent_of_the_mean_size": 21.5, "mean_absolute_difference_in_changes_between_members_as_percent_of_their_mean_size": 17.5}, "ωB97M(2) against ωB97M-V": {"on_each_member's_sign": {"agree": 3, "disagree": 0}, "on_each_pair's_order": {"agree": 3, "disagree": 0}, "mean_difference": 2.73, "mean_absolute_difference_as_percent_of_the_mean_size": 15.7, "mean_absolute_difference_in_changes_between_members_as_percent_of_their_mean_size": 14.2}, "CCSD(T) against ωB97M-V": {"on_each_member's_sign": {"agree": 3, "disagree": 0}, "on_each_pair's_order": {"agree": 3, "disagree": 0}, "mean_difference": 4.93, "mean_absolute_difference_as_percent_of_the_mean_size": 11.7, "mean_absolute_difference_in_changes_between_members_as_percent_of_their_mean_size": 9.0}}}, {"quantity": "the saddle point's enthalpy over the separate reactants at 298 K, in kJ/mol", "methods_and_checks": ["Single points, in Gaussian bases, on PBE0-D3(BJ) structures, with shared vibrational and spin–orbit terms. CCSD(T) is in a triple-zeta basis, with MP2's correction to quadruple zeta. A member may never have been made. The check that follows covers only the members that are marked as within it. A check on 9 measured activation energies (of β-hydride elimination from alkyls of B, Al and Ga, and of the decay of SiH4, Si2H6 and GeH4) missed its marks, as only 5 gave a saddle in PBE0. With ωB97M-V added for such saddles, 9 of the same cases give one, and ωB97M-V is off by a mean of 10 kJ/mol (6.3%), and most on Si2H6, whose saddle lies under its products. Its changes between like molecules are 83% off, and too few are clear for a verdict. Any complex of the two reactants isn't calculated here. Where a Lewis acid meets a base such as NH3 or H2O, the barrier from their complex can be higher by 100 kJ/mol or more."], "members": [{"member": "H2, which leaves H on the centre and gives H–F", "note": "In enthalpy the saddle lies below the separate products, so parting those takes more than this barrier. Oxidative addition followed by reductive elimination, a common path on a centre with d electrons to spare, wasn't searched. The DFT code warned of NiF2 in CCSD(T) (reference not lowest), so that method's value is less sure. The DFT code warned of the saddle in CCSD(T) (reference not lowest), so that method's value is less sure. Its own record has more doubts.", "ωB97M-V": 75.5, "PBE0-D3(BJ)": 67.0, "r²SCAN-D4": 68.8, "ωB97M(2)": 81.1, "CCSD(T)": 87.1}, {"member": "SiH4, which leaves H on the centre and gives SiH3–F", "note": "Oxidative addition followed by reductive elimination, a common path on a centre with d electrons to spare, wasn't searched. The DFT code warned of NiF2 in CCSD(T) (reference not lowest), so that method's value is less sure. The DFT code warned of the saddle in CCSD(T) (reference not lowest), so that method's value is less sure. Its own record has more doubts.", "ωB97M-V": 0.6, "PBE0-D3(BJ)": -1.6, "r²SCAN-D4": -5.3, "ωB97M(2)": 6.2, "CCSD(T)": 6.7}], "agreement": {"margin": 4.0, "all methods": {"on_each_member's_sign": {"agree": 1, "disagree": 1}, "on_each_pair's_order": {"agree": 1, "disagree": 0}}, "PBE0-D3(BJ) against ωB97M-V": {"on_each_member's_sign": {"agree": 1, "disagree": 0, "too_close_to_tell": 1}, "on_each_pair's_order": {"agree": 1, "disagree": 0}, "mean_difference": -5.35, "mean_absolute_difference_as_percent_of_the_mean_size": 14.1, "mean_absolute_difference_in_changes_between_members_as_percent_of_their_mean_size": 8.4}, "r²SCAN-D4 against ωB97M-V": {"on_each_member's_sign": {"agree": 1, "disagree": 0, "too_close_to_tell": 1}, "on_each_pair's_order": {"agree": 1, "disagree": 0}, "mean_difference": -6.3, "mean_absolute_difference_as_percent_of_the_mean_size": 16.6, "mean_absolute_difference_in_changes_between_members_as_percent_of_their_mean_size": 1.1}, "ωB97M(2) against ωB97M-V": {"on_each_member's_sign": {"agree": 1, "disagree": 0, "too_close_to_tell": 1}, "on_each_pair's_order": {"agree": 1, "disagree": 0}, "mean_difference": 5.6, "mean_absolute_difference_as_percent_of_the_mean_size": 14.7, "mean_absolute_difference_in_changes_between_members_as_percent_of_their_mean_size": 0.0}, "CCSD(T) against ωB97M-V": {"on_each_member's_sign": {"agree": 1, "disagree": 0, "too_close_to_tell": 1}, "on_each_pair's_order": {"agree": 1, "disagree": 0}, "mean_difference": 8.85, "mean_absolute_difference_as_percent_of_the_mean_size": 23.3, "mean_absolute_difference_in_changes_between_members_as_percent_of_their_mean_size": 7.3}}}]}